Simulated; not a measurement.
{"formula": "Ba3Sn4", "space_group": "P4_2/mnm", "property": "Mössbauer parameters", "of": {"nucleus": "119Sn"}, "method": {"name": "r²SCAN", "program": "dft", "known_error": "In our tests its isomer shifts missed 27 measured ones by 0.12 mm/s on average, and its splittings were typically a quarter off, and too large for tin(II)."}, "notes": ["The parameters are for atoms at rest. Velocities are for the γ ray of 23.87 keV. The splitting has the sign of eQVzz, for the excited level's tabulated quadrupole moment Q of −132 mb (Stone, IAEA, INDC(NDS)-0833, 2021). A site's number counts its element's sites in the structure's order.", "The isomer shift is against CaSnO₃ or SnO₂, from the density at the nucleus by a straight line that is fitted to the measured shifts of 27 sites. How well it ranks similar crystals hasn't been tested.", "Spin–orbit coupling is left out, which can move the gradients at and beside Sn. In our tests it moved some heavy elements' by next to nothing, and Bi's in Bi₂Se₃ by over half.", "Where the asymmetry is near 1, the signs and Vzz's axis say little."], "caution": "The crystal's structure or ground state is in some doubt; see the notes after the results.", "structure": {"cell": {"a": 9.013, "c": 13.048}, "sites": [["Ba", "4d", 0, 0.5, 0.25], ["Ba", "4e", 0, 0, 0.1624], ["Ba", "4f", 0.3446, 0.3446, 0], ["Sn", "8i", 0.0546, 0.6634, 0], ["Sn", "8j", 0.2024, 0.2024, 0.3495]], "relaxed_in": "r²SCAN", "starting_structure": "a guess, made by putting other elements into another crystal's structure, and relaxing or resizing it with learned potentials"}, "values": {"sites": {"Sn1": {"isomer_shift_mm_per_s": 2.15, "quadrupole_splitting_mm_per_s": -1.01, "Vzz_1e21_V_per_m2": 10.8, "asymmetry": 0.89, "Vzz_axis": "at right angles to c"}, "Sn2": {"isomer_shift_mm_per_s": 2.14, "quadrupole_splitting_mm_per_s": 1.61, "Vzz_1e21_V_per_m2": -19.4, "asymmetry": 0.07, "Vzz_axis": "at 83° to its shortest bond (to Sn)"}}, "mean_isomer_shift_mm_per_s": 2.14}, "ground_state": {"method": "r²SCAN", "program": "dft", "energy_above_hull_meV_per_atom": 7, "magnetic_order": "none"}, "notes_on_the_results": {"notes": ["By Löwdin's projections, Sn1's valence shell holds 1.41 s and 2.72 p electrons, of which the p orbital along the axis of Vzz holds 0.80 electrons, and the two across it 0.96 each on average; Sn2's valence shell holds 1.42 s and 2.89 p electrons, of which the p orbital along the axis of Vzz holds 1.18 electrons, and the two across it 0.85 each on average. These counts move charge from anions to cations, so they compare only between sites with like neighbours, and to about 0.03 electron. In our tests such counts followed large changes of a gradient, but not always those of about 10%. In a few test crystals an s electron was worth about +3.6 mm/s of shift, and a p electron −0.4.", "The remaining notes are on the crystal's structure and ground state.", "In r²SCAN, a gap as narrow as this crystal's is often half the real one, or less."]}, "run_times": {"this_property": ["r²SCAN single point with electric field gradients (28 atoms, 36 k-points): 48 s on 4 vCPUs (Intel Xeon).", "r²SCAN single point (28 atoms, 36 k-points): 89 s on 4 vCPUs (Intel Xeon).", "Together these used 9.1 vCPU-minutes."]}}